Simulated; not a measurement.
{"formula": "CuNi2IrO6", "space_group": "P1", "property": "relaxed structure and formation energy", "method": {"name": "r²SCAN+U (U = 3 eV on Cu and 2.4 eV on Ni)", "program": "dft", "known_error": "On oxides, oxysalts and halides of mono- and divalent Cu in our tests, each left out of the fit of its elements' energies, it missed measured formation enthalpies by 0.02 eV per atom on average. Its competing phases and elements may have used any of our builds. Put on one zero, their energies agreed within 0.13 meV per atom in nine of ten, but about one magnetic run in fifty ended in another state."}, "notes": ["A learned potential took the relaxation's first steps, and DFT finished it. No distortion of lower symmetry was looked for, except any that an order of spins or orbitals brings, so the crystal may be unstable against one.", "The values with spin–orbit coupling rest on a further run, with no atom moved and the spins started along c. All the others leave it out.", "The hull is built from a list of measured and predicted phases of these elements, in the same method. Most of those were relaxed by a learned potential and then loosely by DFT, which in a few left the potential's cell as it was.", "The energies of the metals with a U, and of O₂, F₂ and Cl₂, each have a shift that is fitted to measured formation enthalpies.", "A label such as Ni1 counts that element's sites, in the structure's order.", "The formation energy is relative to Cu's fitted energy, Ni's fitted energy, fcc Ir and O₂'s fitted energy.", "Our list of phases has no other structure of this formula, so none was compared.", "The magnetic orders were compared without spin–orbit coupling, which is strong on Ir, and can change which is lowest.", "r²SCAN+U can choose the wrong magnetic order, or give one to a crystal that really has none.", "Where Cu is beyond divalent, the gap and the moments can be false: r²SCAN with a U gave both to LaCuO₃, whose films are paramagnetic metals (Wang et al., arXiv:2504.07369, 2025).", "With a U, an order of the d orbitals can distort a crystal far more than it really does."], "caution": "Some of these results are doubtful; see the notes after them.", "values": {"formation_energy_eV_per_atom": -0.946, "energy_above_hull_meV_per_atom": 67, "band_gap_eV": 0.2, "gap_is_direct": false, "least_direct_gap_eV": 0.36, "density_g_per_cm3": 7.67, "volume_Å3_per_atom": 10.16, "magnetic_order": "ferrimagnetic", "kind_of_order_is_decided_in_this_method": true, "net_moment_μB_per_formula_unit": 2.0, "formation_energy_with_spin_orbit_eV_per_atom": -0.954, "band_gap_with_spin_orbit_eV": 0.14, "dimensions_of_bonding": 3, "is_polar": true, "nearest_neighbours_Å": {"Ir–O": 1.89, "Cu–O": 1.93, "Ni–O": 1.96}, "neighbours": {"Cu": "6 O (5 at 1.93 to 2.13 and 1 at 2.42 Å) [CuO₆ octahedron, uneven bonds, angles 77 to 104°]", "Ni1 and Ni2": "6 O at 1.96 to 2.21 Å [NiO₆ octahedron, uneven bonds, angles 76 to 104°]", "Ir": "6 O at 1.89 to 1.99 Å [IrO₆ octahedron, angles 81 to 98°]", "O1, O2, O4, O5 and O6": "1 Ir at 1.92 to 1.99 Å, 2 Ni at 1.96 to 2.21 Å and 1 Cu at 1.93 to 2.13 Å", "O3": "1 Ir at 1.89 Å, 2 Ni at 1.96 and 2.05 Å and 1 Cu at 2.42 Å"}, "shortest_distances_of_other_pairs_Å": {"Ni–Ir": 2.74, "Cu–Ni": 2.8, "Cu–Ir": 3.56, "Ni–Ni": 3.58}, "lowest_mixture_of_other_formulas": [{"formula": "NiIrO4", "space_group": "Cmmm", "share_of_atoms": 0.4, "formation_energy_eV_per_atom": -1.003, "structure_is_from": "OQMD"}, {"formula": "Ni7O8", "space_group": "Fm-3m", "share_of_atoms": 0.25, "formation_energy_eV_per_atom": -1.166, "structure_is_from": "our own calculations"}, {"formula": "CuO", "space_group": "C2/c", "share_of_atoms": 0.2, "formation_energy_eV_per_atom": -0.813, "structure_is_from": "the Materials Project"}, {"formula": "NiIr2O6", "space_group": "P4_2/mnm", "share_of_atoms": 0.15, "formation_energy_eV_per_atom": -1.053, "structure_is_by_analogy": true}], "energy_above_that_mixture_meV_per_atom": 67}, "structure": {"cell": {"a": 4.964, "b": 5.099, "c": 5.31, "alpha": 63, "beta": 89.52, "gamma": 61.62}, "sites": [["Cu", "1a", 0, 0, 0], ["Ni", "1a", 0.2064, 0.5817, 0.6106], ["Ni", "1a", 0.7201, 0.5671, 0.1282], ["Ir", "1a", 0.5143, 0.9731, 0.5291], ["O", "1a", 0.1284, 0.0863, 0.3137], ["O", "1a", 0.307, 0.0863, 0.8129], ["O", "1a", 0.4443, 0.4242, 0.3409], ["O", "1a", 0.5915, 0.512, 0.7993], ["O", "1a", 0.7977, 0.7946, 0.3153], ["O", "1a", 0.9076, 0.7863, 0.8135]], "relaxed_in": "r²SCAN+U (U = 3 eV on Cu and 2.4 eV on Ni)", "before_relaxation": {"source": "a calculated one from the Alexandria database", "space_group": "R3", "cell": {"a": 5.115, "c": 13.719}, "sites": [["Cu", "3a", 0, 0, 0], ["Ni", "3a", 0, 0, 0.2057], ["Ni", "3a", 0, 0, 0.7114], ["Ir", "3a", 0, 0, 0.5103], ["O", "9b", 0.0006, 0.7029, 0.6048], ["O", "9b", 0.0132, 0.3637, 0.775]]}}, "notes_on_the_results": {"notes": ["The crystal's relaxation began in space group R3 with 10 atoms in the primitive cell, and didn't keep that symmetry.", "Through its 6 O, Cu shares a face with 1 Ni, edges with 3 Ni, and corners with 3 Ni and 6 Ir. Through its 6 O, Ni1 shares a face with 1 Cu, edges with 3 Ir, and corners with 3 Cu and 6 Ni (Ni–O–Ni 125 to 136°). Through its 6 O, Ni2 shares a face with 1 Ir, edges with 3 Cu, and corners with 6 Ni (Ni–O–Ni 125 to 136°) and 3 Ir. Through its 6 O, Ir shares a face with 1 Ni, edges with 3 Ni, and corners with 6 Cu and 3 Ni.", "Occupations of the d shells' natural orbitals, out of 1 for each spin, with U = 3 eV on Cu and 2.4 eV on Ni: Cu, majority 0.99 × 3, 0.97 × 2 and minority 1.00 × 2, 0.99 × 2, 0.37; Ni1, majority 1.00, 0.99 × 2, 0.98, 0.96 and minority 1.00, 0.99 × 2, 0.18, 0.15; Ni2, majority 0.99 × 3, 0.98, 0.95 and minority 1.00, 0.99 × 2, 0.19, 0.16.", "The electrons with a U may settle in several states, and this is the lowest that a search found in this cell. The orbitals with a U have less symmetry than the starting structure, and the atoms were free to follow.", "The band gap is indirect, from a point near k = (0.12, 0.07, −0.04) to the zone-boundary point k = (0, 0.5, 0.5). Both edges of the gap belong to the majority spin. The least direct gap within one spin lies at the zone-boundary point k = (0.5, 0.5, 0.5). Here k is in the reciprocal axes of the conventional cell.", "Spin–orbit coupling changes the gap by at most a third, and on average narrows the direct gaps by under a third of the least one, so the bands are taken not to be inverted by it.", "The crystal has moments on Ir, which has no U, and in our tests on such compounds so narrow a gap in r²SCAN+U was typically a seventh of HSE06's."]}, "run_times": {"relaxation_and_ground_state": ["The learned potential PET-OMat, first guess at the structure, which DFT may not use (10 atoms): 13 s on 4 vCPUs (AMD EPYC).", "r²SCAN+U single point (10 atoms, 98 k-points, spin-polarised): 38 s on 4 vCPUs (AMD EPYC).", "r²SCAN+U search for the lowest filling of the orbitals, 3 runs (10 atoms, 3×3×3 k-mesh, spin-polarised, light settings): 14 to 46 s each on 4 vCPUs (AMD EPYC), summing to 87 s.", "r²SCAN+U single point, 23 runs (10 atoms): from 14 s (98 k-points, spin-polarised) to 50 s (5×5×5 k-mesh, spin-polarised, light settings) on 4 vCPUs (AMD EPYC), summing to 11 min.", "r²SCAN+U single point, 30 runs (spin-polarised): from 14 s (20 atoms, 72 k-points, light settings) to 37 s (20 atoms, 192 k-points) on 16 vCPUs (AMD EPYC), summing to 8.8 min.", "r²SCAN+U relaxation, 4 runs (spin-polarised): from 52 s (20 atoms, 90 k-points, 9 steps) to 94 s (10 atoms, 432 k-points, 11 steps) on 16 vCPUs (AMD EPYC), summing to 4.5 min.", "r²SCAN+U single point with band energies, 3 runs (10 atoms, 384 k-points, spin-polarised): from 21 s (bands at 15 k-points) to 53 s (bands at 654 k-points) on 16 vCPUs (AMD EPYC), summing to 99 s.", "r²SCAN+U single point with band energies (10 atoms, 5×5×5 k-mesh, bands at 16 k-points, spin-polarised): 37 s on 4 vCPUs (AMD EPYC).", "r²SCAN+U+SOC single point with band energies, 2 runs (10 atoms, 5×5×5 k-mesh): 36 s (bands at 16 k-points) and 44 s (with a search for the band edges over many further k-points) on 16 vCPUs (AMD EPYC).", "Together these used 5.3 vCPU-hours."]}}